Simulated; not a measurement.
{"formula": "Sc2PtB6", "space_group": "Pbam", "property": "orbital make-up of the electronic states", "method": {"name": "r²SCAN, with Löwdin's projections of the states", "program": "our DFT code", "known_error": "In our tests on 61 crystals, our DFT code and VASP agreed within 0.05 eV on a centre and 1 point on a share nine times in ten, but another choice of orbitals often changes a share by 10 to 60% of itself, and typically moves a centre by 0.1 eV, or by 0.3 for an early metal's d and 0.7 for a metal's p."}, "notes": ["Our DFT code projects the states on free atoms' orbitals, made orthogonal by Löwdin's method, and our own script averages over energy, so counts and shares are approximate.", "A shell's centre is the mean energy of the middle 80% of its filled states, over all its element's atoms, and its marks are the means around their 10% and 90% points. Its count includes its share of the bonds, so a formally empty shell has one too.", "Energies are from the Fermi level, and states are counted down to −12 eV, or −17 for Sc 3d and B 2p. A shell may have gaps between its marks, so its centre is a mean and needn't be a level. Weight in a distant band can pull a mark far out, and the centre too.", "Densities of states are of both spins, and are converged to about 5%, except beside narrow peaks and in dips. Those at the Fermi level are averaged over about 0.1 eV, so beside a steep edge they take in its tail.", "The rest of the states lies in shells that aren't named, such as most elements' outer s, or in no orbital, as between the atoms. Most metals' empty p shells aren't projected on, so their neighbours' counts and shares take in part of that weight.", "The d shell of Sc is wide enough to take in part of the neighbours' states, so its weight in the filled states and at the Fermi level can be too high.", "These states are calculated without spin–orbit coupling, which would split Pt 5d."], "values": {"filled_shells": {"Sc 3d": {"electrons_per_atom": 1.9, "centre_eV": -3.43, "lower_mark_eV": -8.8, "upper_mark_eV": -0.4}, "Pt 5d": {"electrons_per_atom": 8.5, "centre_eV": -5.64, "lower_mark_eV": -8.7, "upper_mark_eV": -2.4}, "B 2p": {"electrons_per_atom": 2.6, "centre_eV": -5.17, "lower_mark_eV": -10.1, "upper_mark_eV": -1.9}}, "states_at_the_fermi_level_per_eV_per_atom": 0.26, "mean_states_per_eV_per_atom_in_ranges_from_the_fermi_level": {"−1.5 to 0 eV": 0.19, "−0.3 to 0 eV": 0.26, "0 to 0.3 eV": 0.29, "0 to 1.5 eV": 0.25}, "shares_at_the_fermi_level_percent": {"B 2p": 38, "Sc 3d": 34, "Pt 5d": 22, "the rest": 7}, "states_at_the_fermi_level_per_eV_per_atom_of_its_element": {"Sc 3d": 0.4, "Pt 5d": 0.52, "B 2p": 0.15}}, "structure": {"cell": {"a": 8.959, "b": 11.251, "c": 3.489}, "sites": [["Sc", "4g", 0.0536, 0.1258, 0], ["Sc", "4g", 0.1773, 0.415, 0], ["Pt", "4g", 0.1441, 0.6816, 0], ["B", "4h", 0.0191, 0.2879, 0.5], ["B", "4h", 0.0532, 0.5627, 0.5], ["B", "4h", 0.1018, 0.9732, 0.5], ["B", "4h", 0.1359, 0.8214, 0.5], ["B", "4h", 0.2, 0.2412, 0.5], ["B", "4h", 0.2472, 0.0769, 0.5]], "relaxed_in": "r²SCAN", "starting_structure": "a calculated one from the Open Quantum Materials Database"}, "ground_state": {"method": "r²SCAN", "program": "our DFT code", "energy_above_hull_meV_per_atom": 14, "magnetic_order": "none"}, "notes_on_the_results": {"notes": ["Within 1.5 eV of the Fermi level the density of states, per eV and atom and averaged over about 0.1 eV, is highest (0.36) at −0.35 eV. It stays above half of that from −0.83 to +1.43 eV. Within 1.5 eV of the Fermi level it is lowest (0.056) at −1.25 eV."]}, "run_times": {"this_property": ["Our DFT code, r²SCAN single point with density of states (36 atoms, 160 k-points, 912-point k-mesh for the density of states): 88 s on 16 vCPUs (AMD EPYC)."]}}